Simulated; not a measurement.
{"material": "amorphous Si₀.₈Sm₀.₂O₁.₉ on GaN", "family": "amorphous insulators on GaN and silicon carbide", "design": {"channel": "GaN", "host": "Si", "guest": "Sm", "share": 0.2, "nitrogen": 0}, "what": "one cell of amorphous Si₀.₈Sm₀.₂O₁.₉", "formula": "Sm8O76Si32", "method": "Quenched from the melt with the learned potential PET-MAD, which also gave the vibrations, and relaxed with its cell in r²SCAN (our DFT code). The gap with vibrations is from one snapshot, so its difference from the gap at rest is noisy. A gap is at Γ. It passes over one filled level for every 20 anions, and up to as many empty ones that are spread over fewer than ten atoms. The optical permittivity is from r²SCAN in VASP.", "check_against_measurements": {"summary": "Barriers for holes were compared with 18 photoemission values from three groups, mostly of simple oxides on GaN. A change of insulator within one group's values was 0.63 eV off, against 1.03 eV for predicting no change, but among the metal oxides alone it was hardly better than predicting no change. Barriers for electrons failed the same check (1.6 eV off, no better than no change), and oxynitrides, the interface's own dipole and the other properties are unchecked.", "properties": {"barrier for holes": {"bar": "missed, with an error in a change of 0.63 eV, where 0.5 was allowed and predicting no change gives 1.03", "least_change_taken_as_resolved": "0.65 eV"}}, "failed": {"barrier for electrons": "an error in a change of 1.63 eV, against a bar of 0.50 and 1.60 for predicting no change"}}, "known_limit": "Against 12 measured cases on GaN and SiC, ten of this method's conduction edges were within about 0.8 eV, as often high as low. MgO's was about 3 eV too low, and that of an oxide of Al and Ti 1.5 eV too high. So a change in the barrier for electrons between insulators was no better than predicting none. Where our DFT code holds a lanthanide's 4f shell in the core, it uses pslibrary's PAW files with an added f projector. That projector was set by agreement with VASP, so a repeat in VASP isn't wholly independent.", "caveats": ["The learned potential treated Sm as Y. DFT has Sm with its 4f shell in the core, so the edges leave out any 4f levels.", "By our own rule, a cell is partly crystallised if its cations' strongest Bragg peak is over half a perfect crystal's. Glassy ones have 0.15 to 0.4 of it, and some lie between.", "The hybrid's gaps of these glasses can miss those of real films by about 2 eV either way. Silica's is 9.9 eV against a measured 8.9 (Afanas'ev and Stesmans, 2000), and MgO's barriers on GaN are 2.3 eV for holes and 0.1 for electrons, against a measured 1.2 and 2.8 (Supardan and colleagues, 2019)."], "quench_ps": 13.8, "partly_crystallised": false, "density_g_cm3": 3.153, "optical_permittivity_zz": 2.442, "gap_ev": {"r2scan": 5.144, "hse06": 6.243, "dielectric_dependent_pbe0": 8.576, "dielectric_dependent_pbe0_with_vibrations": 8.323}, "cations": {"Si": {"anions_around": 4.0, "median_bond_angstrom": 1.624}, "Sm": {"anions_around": 5.625, "median_bond_angstrom": 2.3}}, "largest_force_left_ev_angstrom": 0.05, "structure_from_learned_potential": {"lattice_angstrom": [[11.961, 0.0, 0.0], [0.0, 11.961, 0.0], [0.0, 0.0, 11.961]], "sites_fractional": [["Si", 0.8061, 0.334, 0.8579], ["O", 0.3341, 0.5439, 0.7822], ["O", 0.8031, 0.6636, 0.9636], ["O", 0.5833, 0.7553, 0.7668], ["O", 0.2225, 0.2601, 0.5088], ["O", 0.3193, 0.0358, 0.6561], ["Si", 0.9905, 0.9319, 0.9142], ["Si", 0.515, 0.3093, 0.1706], ["O", 0.3006, 0.328, 0.809], ["Sm", 0.6638, 0.4512, 0.4073], ["O", 0.1369, 0.493, 0.8752], ["O", 0.8866, 0.081, 0.7063], ["Sm", 0.113, 0.3294, 0.8291], ["Sm", 0.9441, 0.9339, 0.6028], ["O", 0.3206, 0.1052, 0.1237], ["O", 0.6566, 0.724, 0.5667], ["O", 0.0487, 0.486, 0.3119], ["Sm", 0.8473, 0.7994, 0.0712], ["O", 0.6875, 0.075, 0.5913], ["O", 0.3006, 0.8458, 0.56], ["Si", 0.3152, 0.7246, 0.5053], ["Si", 0.3478, 0.7416, 0.02], ["O", 0.707, 0.1875, 0.3964], ["O", 0.2076, 0.6507, 0.5478], ["Si", 0.6026, 0.3426, 0.6824], ["Si", 0.2273, 0.5892, 0.8562], ["O", 0.156, 0.7898, 0.2258], ["O", 0.9305, 0.7858, 0.2311], ["O", 0.7745, 0.8562, 0.6974], ["O", 0.2062, 0.3478, 0.2466], ["O", 0.4971, 0.0475, 0.4878], ["O", 0.6815, 0.0905, 0.9753], ["O", 0.1619, 0.2593, 0.9877], ["O", 0.24, 0.0159, 0.4366], ["Si", 0.3984, 0.014, 0.7652], ["Si", 0.6965, 0.7431, 0.6934], ["O", 0.437, 0.6764, 0.537], ["O", 0.0195, 0.3414, 0.4675], ["O", 0.9979, 0.5547, 0.5411], ["Si", 0.0925, 0.2241, 0.5088], ["Si", 0.2651, 0.7042, 0.248], ["O", 0.0729, 0.0339, 0.9427], ["Sm", 0.1661, 0.9476, 0.0773], ["O", 0.9121, 0.2546, 0.8163], ["O", 0.1703, 0.6952, 0.7889], ["O", 0.7905, 0.2823, 0.9839], ["Si", 0.3756, 0.4208, 0.7439], ["Si", 0.6258, 0.9718, 0.0289], ["O", 0.0482, 0.9154, 0.3756], ["O", 0.8375, 0.2286, 0.5641], ["Si", 0.4317, 0.0621, 0.1826], ["Si", 0.125, 0.0267, 0.3641], ["Si", 0.9163, 0.2182, 0.6776], ["Sm", 0.7382, 0.0099, 0.7909], ["O", 0.9357, 0.3753, 0.6687], ["Si", 0.8357, 0.6022, 0.8507], ["O", 0.6319, 0.004, 0.3172], ["O", 0.0495, 0.7095, 0.4048], ["Si", 0.7791, 0.1243, 0.4994], ["Si", 0.5545, 0.1009, 0.5986], ["Si", 0.5194, 0.9601, 0.3833], ["O", 0.2297, 0.5752, 0.2391], ["Si", 0.5106, 0.8192, 0.8579], ["O", 0.1333, 0.0542, 0.2325], ["O", 0.1453, 0.4206, 0.6263], ["O", 0.5194, 0.1704, 0.2365], ["O", 0.2882, 0.858, 0.9992], ["O", 0.3757, 0.0949, 0.8662], ["O", 0.646, 0.4177, 0.5835], ["O", 0.8557, 0.9454, 0.9174], ["O", 0.4069, 0.8824, 0.799], ["O", 0.3091, 0.7343, 0.3707], ["O", 0.5775, 0.3752, 0.2653], ["O", 0.508, 0.3985, 0.7647], ["O", 0.5948, 0.6141, 0.3914], ["O", 0.8333, 0.4649, 0.8653], ["Si", 0.6548, 0.1324, 0.2837], ["O", 0.2413, 0.4645, 0.4271], ["O", 0.7595, 0.6337, 0.742], ["Sm", 0.1156, 0.2292, 0.1616], ["Sm", 0.3408, 0.2343, 0.9723], ["O", 0.7018, 0.3012, 0.7742], ["O", 0.6001, 0.9139, 0.9067], ["O", 0.1148, 0.9688, 0.604], ["O", 0.5409, 0.2322, 0.6237], ["O", 0.2774, 0.6364, 0.9726], ["O", 0.0512, 0.2034, 0.6372], ["O", 0.3596, 0.727, 0.1555], ["O", 0.0185, 0.8452, 0.0172], ["O", 0.7043, 0.9004, 0.1045], ["O", 0.0172, 0.8642, 0.7949], ["O", 0.5345, 0.834, 0.4212], ["O", 0.8572, 0.0226, 0.47], ["O", 0.5111, 0.0091, 0.0879], ["Si", 0.0747, 0.665, 0.5271], ["Si", 0.0155, 0.43, 0.5804], ["O", 0.7319, 0.1605, 0.176], ["O", 0.3978, 0.3311, 0.1172], ["O", 0.3617, 0.4093, 0.6074], ["O", 0.5893, 0.2759, 0.0587], ["Si", 0.9555, 0.3889, 0.3309], ["O", 0.9678, 0.2902, 0.2437], ["Si", 0.0447, 0.7343, 0.7634], ["Si", 0.703, 0.2046, 0.0492], ["Si", 0.5569, 0.7084, 0.4756], ["Si", 0.2418, 0.9672, 0.5667], ["O", 0.4713, 0.7425, 0.9608], ["O", 0.5285, 0.0351, 0.7149], ["O", 0.0242, 0.7472, 0.625], ["O", 0.8377, 0.4331, 0.3671], ["Si", 0.1837, 0.4655, 0.3018], ["O", 0.9611, 0.6426, 0.8126], ["O", 0.0594, 0.1338, 0.4185], ["Si", 0.2498, 0.3914, 0.5385], ["Si", 0.0384, 0.7986, 0.3036], ["O", 0.4206, 0.9803, 0.2901]]}, "structure_after_r2scan": {"lattice_angstrom": [[12.152, 0.078, -0.36], [0.078, 12.26, 0.136], [-0.36, 0.136, 11.742]], "sites_fractional": [["Si", 0.807, 0.3256, 0.8532], ["O", 0.3362, 0.5388, 0.7804], ["O", 0.8115, 0.6383, 0.9812], ["O", 0.5929, 0.7434, 0.7862], ["O", 0.2048, 0.2725, 0.5009], ["O", 0.3201, 0.0272, 0.6507], ["Si", 0.9933, 0.9171, 0.9256], ["Si", 0.5213, 0.3002, 0.1563], ["O", 0.2922, 0.3297, 0.7879], ["Sm", 0.6513, 0.4633, 0.3994], ["O", 0.1607, 0.4924, 0.8987], ["O", 0.9029, 0.0587, 0.7167], ["Sm", 0.0997, 0.3572, 0.8056], ["Sm", 0.9462, 0.9094, 0.6042], ["O", 0.3291, 0.0899, 0.1098], ["O", 0.6549, 0.7107, 0.5784], ["O", 0.0312, 0.4947, 0.2926], ["Sm", 0.8544, 0.7838, 0.0827], ["O", 0.6891, 0.0796, 0.5987], ["O", 0.2948, 0.85, 0.5403], ["Si", 0.3165, 0.7248, 0.5129], ["Si", 0.3554, 0.7452, 0.0256], ["O", 0.7064, 0.1839, 0.3972], ["O", 0.2151, 0.654, 0.5625], ["Si", 0.5938, 0.34, 0.6794], ["Si", 0.2457, 0.5835, 0.8678], ["O", 0.1633, 0.8052, 0.2431], ["O", 0.9418, 0.7676, 0.2511], ["O", 0.7714, 0.8427, 0.7061], ["O", 0.1834, 0.3718, 0.2074], ["O", 0.5007, 0.0514, 0.4848], ["O", 0.6841, 0.0826, 0.978], ["O", 0.1415, 0.2533, 0.9617], ["O", 0.2249, 0.029, 0.4349], ["Si", 0.4055, 0.0064, 0.7612], ["Si", 0.6986, 0.7312, 0.7077], ["O", 0.4396, 0.6885, 0.5573], ["O", 0.0024, 0.3561, 0.4645], ["O", 0.0122, 0.5711, 0.5028], ["Si", 0.0767, 0.2401, 0.5047], ["Si", 0.2606, 0.7068, 0.2503], ["O", 0.0707, 0.0207, 0.9428], ["Sm", 0.1811, 0.9543, 0.0863], ["O", 0.9085, 0.2569, 0.7968], ["O", 0.1756, 0.6877, 0.8078], ["O", 0.8009, 0.2601, 0.978], ["Si", 0.3705, 0.4202, 0.7331], ["Si", 0.6358, 0.9662, 0.0361], ["O", 0.0366, 0.9475, 0.337], ["O", 0.8414, 0.2187, 0.5729], ["Si", 0.4416, 0.0556, 0.1748], ["Si", 0.1142, 0.0534, 0.3536], ["Si", 0.9231, 0.1844, 0.6828], ["Sm", 0.7379, 0.9983, 0.7935], ["O", 0.9508, 0.4322, 0.6765], ["Si", 0.8453, 0.5854, 0.8666], ["O", 0.6351, 0.001, 0.3251], ["O", 0.0642, 0.7698, 0.4421], ["Si", 0.7777, 0.1209, 0.5042], ["Si", 0.5561, 0.1026, 0.5995], ["Si", 0.5241, 0.961, 0.3878], ["O", 0.2033, 0.5925, 0.2228], ["Si", 0.5204, 0.8149, 0.8669], ["O", 0.1359, 0.0931, 0.226], ["O", 0.1452, 0.4351, 0.6107], ["O", 0.5273, 0.1632, 0.2259], ["O", 0.2839, 0.8508, 0.991], ["O", 0.3852, 0.0847, 0.8618], ["O", 0.6337, 0.4129, 0.5784], ["O", 0.8606, 0.9307, 0.9263], ["O", 0.4201, 0.8767, 0.7945], ["O", 0.3131, 0.7082, 0.3775], ["O", 0.5755, 0.3677, 0.256], ["O", 0.501, 0.3924, 0.7581], ["O", 0.5729, 0.6256, 0.3924], ["O", 0.8433, 0.4493, 0.8759], ["Si", 0.6584, 0.1245, 0.2833], ["O", 0.2276, 0.4677, 0.4049], ["O", 0.768, 0.6245, 0.7548], ["Sm", 0.0779, 0.2497, 0.1358], ["Sm", 0.3222, 0.2248, 0.955], ["O", 0.6959, 0.3024, 0.7748], ["O", 0.6094, 0.9081, 0.9124], ["O", 0.1145, 0.9584, 0.6035], ["O", 0.5373, 0.229, 0.6231], ["O", 0.3113, 0.6303, 0.9785], ["O", 0.0468, 0.213, 0.6377], ["O", 0.3557, 0.7343, 0.1653], ["O", 0.0266, 0.8386, 0.0363], ["O", 0.718, 0.8982, 0.1168], ["O", 0.0152, 0.8447, 0.8093], ["O", 0.5359, 0.8395, 0.4359], ["O", 0.8512, 0.0192, 0.4783], ["O", 0.5223, 0.9988, 0.09], ["Si", 0.0845, 0.6757, 0.5373], ["Si", 0.0136, 0.4551, 0.5682], ["O", 0.7365, 0.1495, 0.1791], ["O", 0.4032, 0.3152, 0.0983], ["O", 0.3548, 0.4173, 0.5924], ["O", 0.603, 0.2736, 0.0525], ["Si", 0.9374, 0.4067, 0.3211], ["O", 0.9391, 0.3081, 0.2374], ["Si", 0.0477, 0.7174, 0.7865], ["Si", 0.7093, 0.1956, 0.0472], ["Si", 0.5504, 0.7121, 0.4862], ["Si", 0.2358, 0.9661, 0.5608], ["O", 0.4804, 0.7547, 0.9798], ["O", 0.5316, 0.0312, 0.7131], ["O", 0.0236, 0.7243, 0.646], ["O", 0.8277, 0.4568, 0.3626], ["Si", 0.1632, 0.4783, 0.2772], ["O", 0.9696, 0.6283, 0.8405], ["O", 0.0438, 0.1481, 0.4166], ["Si", 0.2402, 0.3999, 0.5224], ["Si", 0.0462, 0.8181, 0.3115], ["O", 0.4265, 0.9796, 0.2873]]}, "run_times": ["r²SCAN and HSE06 on the channel's crystal in our DFT code (4 atoms): 11 s on 16 vCPUs (Intel Xeon).", "melt, quench and vibrations of the glass with PET-MAD, 6 runs (116 atoms): 2,537 to 2,732 s each on 4 vCPUs (AMD EPYC).", "r²SCAN relaxation of the glass in our DFT code, 6 runs (116 atoms): 136 to 487 s each on 16 vCPUs (AMD EPYC, Intel Xeon).", "levels of the glass in our DFT code, once with HSE06 and twice with dielectric-dependent PBE0, 6 runs (116 atoms): 236 to 790 s each on 16 vCPUs (AMD EPYC, Intel Xeon).", "melt and quench of the insulator on the channel with PET-MAD, 10 runs (293 atoms): 911 to 1,542 s each on 16 vCPUs (AMD EPYC, Intel Xeon).", "r²SCAN relaxation of the stack in our DFT code, 10 runs (383 atoms): 429 to 1,152 s each on 16 vCPUs (AMD EPYC, Intel Xeon)."]}